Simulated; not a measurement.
{"step": "CH3CCHCCH3* → CH3CCHCCH2* + H*", "face": "θ-CuAl₂(001)", "about": "Part of a network of reactions for the thermal atomic layer deposition of CuAl2 on itself. The slab was cut from the crystal at rev-vdW-DF2's lattice (a = 6.044, c = 4.870 Å), and is 7.1 Å thick, with its lowest 55% of atoms held and Al outermost. In rev-vdW-DF2 it had the lowest surface energy of 29 endings of 9 low-index faces that aren't polar, each in its smallest cell, at chemical potentials midway between those of the film's equilibria with its two neighbouring solids. In rev-vdW-DF2's tests of this slab with Cl, CO and an adatom, a finer k-mesh than the energies' moved an energy of adsorption by up to 0.07 eV (5.8%), a wider cell (where the site was the same) by 0.02 eV (1.8%), and more held layers by 0.10 eV (8.0%), where the percentages are of those energies' mean size. The film is taken to be this form of the crystal, though it may grow in another, or be amorphous.", "method": "Plane-wave PAW DFT in our DFT code. rev-vdW-DF2 made the structures and vibrations, from starts that learned potentials proposed, and r²SCAN+rVV10, optB88-vdW and RPBE are single points on those structures. optB88-vdW is close kin to rev-vdW-DF2, so their agreement shows little, and RPBE has no dispersion, so it binds large fragments too weakly. A star marks what is adsorbed. Each fragment is alone in its cell on a clean face, where a film that grows is crowded and rough. Energies are electronic, with no zero-point energy unless they say so. The slab is Al64Cu24, with its lowest 48 atoms held, in a cell of 1.46 nm² by 25 Å, with a dipole correction. Its k-mesh is 3×3 for structures and 3×3 for energies, which are extrapolated from a Gaussian smearing of 0.2 eV. Each energy had a search for lower electronic states. rev-vdW-DF2's also tested for a magnet, and the other methods have spin only where it found one. Wavenumbers are with the slab held still, so by the reduced mass the stretch of a bond to one of its atoms is too low, by up to about half where that atom is much the lighter. Reactants and products are each at their lowest found, and apart, from runs that aren't among those timed here. Atoms count as bonded within 1.22 times the sum of their covalent radii plus 0.1 Å, and hollows of different stacking aren't told apart.", "search": "The learned potential PET-MAD began 18 scans and 40 guesses with the bonds half made, and refined the lowest, which it also tried at 24 other places. Another learned potential climbed from 32 copies of the lowest tops. DFT tried 2 of the lowest paths, and a lower one may exist. Moves between sites and conformers are taken to be faster than the step. One calculator jumped between all these structures, which is the likely cause of any warning on its trajectory's energy.", "known_errors": ["Against 15 barriers of small molecules on Ru, Rh, Ir and NiAl, derived from measurements (three are those of functionals that match molecular beams, one of them RPBE), the mean absolute error was 0.41 eV (46% of the mean size) in rev-vdW-DF2, 0.50 (55%) in r²SCAN+rVV10, 0.35 (39%) in optB88-vdW and 0.16 (18%) in RPBE. On average rev-vdW-DF2 put the 7 from the gas 0.56 eV (77%) too low, the 5 splittings on the surface 0.29 eV (31%) too low and the 3 recombinations 0.28 eV (22%) too high. In rev-vdW-DF2, 29 differences between them of over 0.2 eV (0.87 on average) were 58% off, and 86% had the right sign. So rev-vdW-DF2 missed our pass mark (0.2 eV and 25%, with differences under 50% off and 85% right in sign). RPBE met it. Trends between faces are barely tested. No measured case had a halogen, a precursor or a large ligand, or was on Mo or a silicide.", "A random 162 steps were searched again on PET-MAD alone, about three times as hard and from another seed. In rev-vdW-DF2 its top was over 0.1 eV lower (about 14% of a typical barrier) in 24, and that much higher in 11. Only 10 of the lower ones were converged saddles that lead to the products, and those were at most 0.5 eV lower.", "As a test of the program alone, VASP made r²SCAN+rVV10 single points on the same structures for 1099 steps of smaller fragments without spin. Its barriers differed from our DFT code's by a mean 0.004 eV (0.6% of their mean size), and by at most 0.03."], "outcome": "The top is a saddle that was converged on DFT's forces, with a negative curvature along its mode. DFT relaxations from its two sides gave the structures before and after it. Those could stop at 0.05 eV/Å, so either may be a shelf and no true minimum.", "top_above_the_reactants_eV": {"rev-vdW-DF2": 1.14, "r²SCAN+rVV10": 1.11, "optB88-vdW": 1.17, "RPBE": 1.24, "range": "0.13 eV, 11% of their mean size (0.06 eV without RPBE)"}, "reaction_energy_eV": {"rev-vdW-DF2": 0.12, "r²SCAN+rVV10": 0.16, "optB88-vdW": 0.07, "RPBE": 0.11, "range": "0.09 eV, 78% of their mean size (0.09 eV without RPBE)", "signs": "agree"}, "rates": {"about": "By transition-state theory, at kT/h over the highest in free energy of the top and the two sides, with no tunnelling, diffusion or count of equivalent paths. Where two fragments meet, a constant is per site, and is to be multiplied by both coverages. The adsorbate's atoms vibrate harmonically on a rigid slab, with imaginary modes and those under 50 cm⁻¹ raised to that, which understates the entropy of what is loosely bound.", "°C": [200, 300, 400], "forward": {"rev-vdW-DF2_zero_point_change_to_the_top_eV": -0.16, "rev-vdW-DF2_prefactor_over_the_top_at_300_°C_per_s": "3.3e+12", "log10_rate_constant_per_s": {"rev-vdW-DF2": [2.0, 3.9, 5.2], "r²SCAN+rVV10": [2.4, 4.2, 5.5], "optB88-vdW": [1.8, 3.7, 5.0], "RPBE": [1.0, 3.0, 4.5], "range": [1.4, 1.2, 1.0], "range_without_RPBE": [0.6, 0.5, 0.5]}}, "backward": {"rev-vdW-DF2_zero_point_change_to_the_top_eV": -0.01, "rev-vdW-DF2_prefactor_over_the_top_at_300_°C_per_s": "5.4e+12", "log10_rate_constant_per_s": {"rev-vdW-DF2": [1.9, 3.9, 5.2], "r²SCAN+rVV10": [2.7, 4.5, 5.8], "optB88-vdW": [1.2, 3.2, 4.6], "RPBE": [0.8, 2.9, 4.4], "range": [1.9, 1.6, 1.4], "range_without_RPBE": [1.5, 1.3, 1.2]}}}, "in_rev-vdW-DF2": {"apart": {"CH3CCHCCH3*": "C to 2 Al (×2)", "CH3CCHCCH2*": "C to 1 Al (×2); C to 2 Al", "H*": "H to 1 Al"}, "along_the_path": {"before": {"eV_against_the_top_on_the_structures_mesh": -1.08, "parting_C9–H11_Å": 1.1, "bonded": "C to 2 Al; C to 1 Al"}, "top": {"eV_against_the_top_on_the_structures_mesh": 0.0, "parting_C9–H11_Å": 1.87, "bonded": "C to 2 Al; C to 1 Al; H to 1 Al"}, "after": {"eV_against_the_top_on_the_structures_mesh": -0.25, "parting_C9–H11_Å": 3.18, "bonded": "C to 2 Al; C to 1 Al; H to 1 Al"}}, "at_the_top": {"bonds_to_the_slab_Å": {"C5–Al(s)": [2.08, 2.12], "C8–Al(s)": [1.98], "H11–Al(s)": [1.69]}, "own_bonds_Å": {"C1–C5": 1.53, "C5–C6": 1.42, "C6–C8": 1.41, "C8–C9": 1.39}, "bader_charge_e": -2.34, "bader_charges_e": {"C1": 0.01, "C5": -1.09, "C6": -0.06, "C8": -0.6, "C9": -0.05}, "work_function_eV": {"clean": 4.06, "with_it": 3.9}, "largest_move_of_a_slab_atom_Å": 0.37, "wavenumbers_cm-1": "495i 93 123 140 166 241 253 296 332 365 419 517 537 542 767 867 897 913 994 998 1029 1186 1259 1269 1331 1350 1402 1433 1438 1497 2868 2902 2932 2967 2977 3080", "structure_Å": "C1 0.00 0.00 2.44; H2 0.25 -0.95 1.93; H3 -0.52 -0.31 3.37; H4 0.95 0.47 2.74; C5 -0.90 0.92 1.61; C6 -1.43 2.00 2.38; H7 -1.01 2.10 3.40; C8 -2.43 2.91 2.02; C9 -2.75 3.96 2.86; H10 -3.70 4.48 2.78; H11 -2.20 5.49 1.93; H12 -2.19 4.14 3.79; Al(s) -2.00 0.00 0.11; Al(s) 0.04 2.01 0.05; Al(s) -3.15 2.99 0.17; Al(s) -2.02 6.01 0.33"}}, "run_times": ["a search for a fragment's poses with the learned potential PET-MAD (100 atoms): 686 s on 16 vCPUs (Intel Xeon).", "a search for a step's saddles with the learned potential PET-MAD (100 atoms): 963 s on 16 vCPUs (AMD EPYC).", "rev-vdW-DF2 search for a saddle and its ends in our DFT code, with the learned potential PET-MAD choosing the steps (100 atoms): 1,073 s on 16 vCPUs (AMD EPYC).", "rev-vdW-DF2 relaxation of a slab in our DFT code (88 atoms): 45 s on 16 vCPUs (AMD EPYC).", "rev-vdW-DF2 single point on a slab in our DFT code, with a search for lower electronic states, 3 runs (88 to 100 atoms): 29 to 359 s each on 16 vCPUs (AMD EPYC).", "r²SCAN+rVV10 single point on a slab in our DFT code, with a search for lower electronic states, 2 runs (88 to 100 atoms): 112 to 170 s each on 16 vCPUs (AMD EPYC).", "optB88-vdW single point on a slab in our DFT code, with a search for lower electronic states, 2 runs (88 to 100 atoms): 32 to 70 s each on 16 vCPUs (AMD EPYC, Intel Xeon).", "RPBE single point on a slab in our DFT code, with a search for lower electronic states, 2 runs (88 to 100 atoms): 34 to 55 s each on 16 vCPUs (AMD EPYC).", "searches for saddles and their ends with a learned potential, and not DFT (100 atoms): 23 s on one shared H100.", "rev-vdW-DF2 force constants of an adsorbate by finite differences in our DFT code, 2 runs (100 atoms): 929 to 952 s each on 16 vCPUs (AMD EPYC)."]}